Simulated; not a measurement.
{"material": "amorphous Si₀.₆Zr₀.₄O₁.₂₂N₀.₅₂ on 4H-SiC", "family": "amorphous insulators on GaN and silicon carbide", "design": {"channel": "4H-SiC", "host": "Si", "guest": "Zr", "share": 0.4, "nitrogen": 0.3}, "what": "one periodic stack of amorphous Si₀.₆Zr₀.₄O₁.₂₂N₀.₅₂ and 4H-SiC(0001), with two interfaces", "formula": "Zr16C120H24N24O56Si144", "method": "Quenched from the melt with the learned potential PET-MAD, and partly relaxed in r²SCAN with the channel's inner planes held. The barriers use this stack's line-up, HSE06 edges for the channel, and dielectric-dependent PBE0 edges for the vibrating glass. The channel is two mirrored halves, whose backs are capped with hydrogen and face each other across a gap.", "check_against_measurements": {"summary": "Barriers for holes were compared with 18 photoemission values from three groups, mostly of simple oxides on GaN. A change of insulator within one group's values was 0.63 eV off, against 1.03 eV for predicting no change, but among the metal oxides alone it was hardly better than predicting no change. Barriers for electrons failed the same check (1.6 eV off, no better than no change), and oxynitrides, the interface's own dipole and the other properties are unchecked.", "properties": {"barrier for holes": {"bar": "missed, with an error in a change of 0.63 eV, where 0.5 was allowed and predicting no change gives 1.03", "least_change_taken_as_resolved": "0.65 eV"}}, "failed": {"barrier for electrons": "an error in a change of 1.63 eV, against a bar of 0.50 and 1.60 for predicting no change"}}, "caveats": ["The hybrid's gaps of these glasses can miss those of real films by about 2 eV either way. Silica's is 9.9 eV against a measured 8.9 (Afanas'ev and Stesmans, 2000), and MgO's barriers on GaN are 2.3 eV for holes and 0.1 for electrons, against a measured 1.2 and 2.8 (Supardan and colleagues, 2019)."], "caution": "Some of these results are doubtful; see the notes after them.", "against_photoemission": "This very pair wasn't compared. In the check's SiO₂ on 4H-SiC, the insulator's conduction edge over the channel's valence edge is 0.13 eV above one group's measured value, and the barrier for holes is 0.88 eV above one group's measured value. Nitrogen moves the valence edge, and this design may miss by another amount.", "quench_ps": 13.8, "barriers_ev": {"electrons": 1.01, "holes": 1.161}, "r2scan_gap_at_one_k_point_ev": 2.488, "largest_force_left_ev_angstrom": 0.032, "structure_from_learned_potential": {"lattice_angstrom": [[9.228, 5.328, 0.0], [-9.228, 5.328, 0.0], [0.0, 0.0, 46.178]], "sites_fractional": [["Si", 0.9988, 0.5042, 0.5923], ["Si", 0.1649, 0.8375, 0.5914], ["Si", 0.9939, 0.9996, 0.595], ["Si", 0.1652, 0.3404, 0.5921], ["Si", 0.334, 0.6721, 0.5936], ["Si", 0.3366, 0.1716, 0.5943], ["Si", 0.4957, 0.5014, 0.592], ["Si", 0.6661, 0.836, 0.5928], ["Si", 0.4995, 0.9984, 0.5935], ["Si", 0.6637, 0.3401, 0.5937], ["Si", 0.831, 0.6735, 0.5954], ["Si", 0.8382, 0.1737, 0.5934], ["C", 0.1676, 0.6704, 0.5793], ["C", 0.3351, 0.0048, 0.5802], ["C", 0.1648, 0.169, 0.5825], ["C", 0.3312, 0.5048, 0.5792], ["C", 0.4998, 0.8345, 0.5793], ["C", 0.4981, 0.3361, 0.5786], ["C", 0.6647, 0.6683, 0.58], ["C", 0.8324, 0.0042, 0.5798], ["C", 0.6668, 0.1707, 0.5818], ["C", 0.8314, 0.5058, 0.5805], ["C", 0.9971, 0.8373, 0.5795], ["C", 0.0004, 0.338, 0.5784], ["Si", 0.167, 0.667, 0.5387], ["Si", 0.334, 0.0013, 0.539], ["Si", 0.166, 0.1666, 0.5397], ["Si", 0.3328, 0.5011, 0.5385], ["Si", 0.4998, 0.8331, 0.5386], ["Si", 0.4998, 0.3337, 0.5385], ["Si", 0.6668, 0.6668, 0.539], ["Si", 0.8333, 0.0007, 0.539], ["Si", 0.6667, 0.1674, 0.5396], ["Si", 0.8327, 0.5015, 0.5393], ["Si", 0.9987, 0.8337, 0.539], ["Si", 0.0002, 0.3341, 0.5382], ["C", 0.1667, 0.5, 0.5254], ["C", 0.3333, 0.8333, 0.5254], ["C", 0.1667, 1.0, 0.5254], ["C", 0.3333, 0.3333, 0.5254], ["C", 0.5, 0.6667, 0.5254], ["C", 0.5, 0.1667, 0.5254], ["C", 0.6667, 0.5, 0.5254], ["C", 0.8333, 0.8333, 0.5254], ["C", 0.6667, 1.0, 0.5254], ["C", 0.8333, 0.3333, 0.5254], ["C", 0.0, 0.6667, 0.5254], ["C", 0.0, 0.1667, 0.5254], ["Si", 0.1667, 0.5, 0.4844], ["Si", 0.3333, 0.8333, 0.4844], ["Si", 0.1667, 1.0, 0.4844], ["Si", 0.3333, 0.3333, 0.4844], ["Si", 0.5, 0.6667, 0.4844], ["Si", 0.5, 0.1667, 0.4844], ["Si", 0.6667, 0.5, 0.4844], ["Si", 0.8333, 0.8333, 0.4844], ["Si", 0.6667, 1.0, 0.4844], ["Si", 0.8333, 0.3333, 0.4844], ["Si", 0.0, 0.6667, 0.4844], ["Si", 0.0, 0.1667, 0.4844], ["C", 0.1667, 0.6667, 0.4707], ["C", 0.3333, 0.0, 0.4707], ["C", 0.1667, 0.1667, 0.4707], ["C", 0.3333, 0.5, 0.4707], ["C", 0.5, 0.8333, 0.4707], ["C", 0.5, 0.3333, 0.4707], ["C", 0.6667, 0.6667, 0.4707], ["C", 0.8333, 0.0, 0.4707], ["C", 0.6667, 0.1667, 0.4707], ["C", 0.8333, 0.5, 0.4707], ["C", 0.0, 0.8333, 0.4707], ["C", 0.0, 0.3333, 0.4707], ["Si", 0.1667, 0.6667, 0.4299], ["Si", 0.3333, 0.0, 0.4299], ["Si", 0.1667, 0.1667, 0.4299], ["Si", 0.3333, 0.5, 0.4299], ["Si", 0.5, 0.8333, 0.4299], ["Si", 0.5, 0.3333, 0.4299], ["Si", 0.6667, 0.6667, 0.4299], ["Si", 0.8333, 0.0, 0.4299], ["Si", 0.6667, 0.1667, 0.4299], ["Si", 0.8333, 0.5, 0.4299], ["Si", 0.0, 0.8333, 0.4299], ["Si", 0.0, 0.3333, 0.4299], ["C", 1.0, 0.5, 0.4164], ["C", 0.1667, 0.8333, 0.4164], ["C", 0.0, 0.0, 0.4164], ["C", 0.1667, 0.3333, 0.4164], ["C", 0.3333, 0.6667, 0.4164], ["C", 0.3333, 0.1667, 0.4164], ["C", 0.5, 0.5, 0.4164], ["C", 0.6667, 0.8333, 0.4164], ["C", 0.5, 1.0, 0.4164], ["C", 0.6667, 0.3333, 0.4164], ["C", 0.8333, 0.6667, 0.4164], ["C", 0.8333, 0.1667, 0.4164], ["Si", 1.0, 0.5, 0.3753], ["Si", 0.1667, 0.8333, 0.3753], ["Si", 0.0, 0.0, 0.3753], ["Si", 0.1667, 0.3333, 0.3753], ["Si", 0.3333, 0.6667, 0.3753], ["Si", 0.3333, 0.1667, 0.3753], ["Si", 0.5, 0.5, 0.3753], ["Si", 0.6667, 0.8333, 0.3753], ["Si", 0.5, 1.0, 0.3753], ["Si", 0.6667, 0.3333, 0.3753], ["Si", 0.8333, 0.6667, 0.3753], ["Si", 0.8333, 0.1667, 0.3753], ["C", 0.1667, 0.6667, 0.3617], ["C", 0.3333, 0.0, 0.3617], ["C", 0.1667, 0.1667, 0.3617], ["C", 0.3333, 0.5, 0.3617], ["C", 0.5, 0.8333, 0.3617], ["C", 0.5, 0.3333, 0.3617], ["C", 0.6667, 0.6667, 0.3617], ["C", 0.8333, 0.0, 0.3617], ["C", 0.6667, 0.1667, 0.3617], ["C", 0.8333, 0.5, 0.3617], ["C", 0.0, 0.8333, 0.3617], ["C", 0.0, 0.3333, 0.3617], ["H", 0.1667, 0.6667, 0.3385], ["H", 0.3333, 0.0, 0.3385], ["H", 0.1667, 0.1667, 0.3385], ["H", 0.3333, 0.5, 0.3385], ["H", 0.5, 0.8333, 0.3385], ["H", 0.5, 0.3333, 0.3385], ["H", 0.6667, 0.6667, 0.3385], ["H", 0.8333, 0.0, 0.3385], ["H", 0.6667, 0.1667, 0.3385], ["H", 0.8333, 0.5, 0.3385], ["H", 0.0, 0.8333, 0.3385], ["H", 0.0, 0.3333, 0.3385], ["Si", 0.0032, 0.502, 0.0005], ["Si", 0.1711, 0.8379, 0.9994], ["Si", 0.999, 0.9966, 0.001], ["Si", 0.1668, 0.3302, 0.0007], ["Si", 0.3344, 0.6648, 0.0018], ["Si", 0.3371, 0.168, 0.0015], ["Si", 0.5032, 0.5016, 0.0011], ["Si", 0.6714, 0.8342, 0.0014], ["Si", 0.5073, 0.0025, 0.9996], ["Si", 0.6646, 0.3306, 0.9969], ["Si", 0.8376, 0.6629, 0.9994], ["Si", 0.8383, 0.1743, 0.9957], ["C", 0.1691, 0.6704, 0.0137], ["C", 0.3386, 0.0008, 0.013], ["C", 0.1672, 0.1639, 0.0139], ["C", 0.3331, 0.4973, 0.0141], ["C", 0.5033, 0.8342, 0.0138], ["C", 0.5027, 0.3338, 0.0139], ["C", 0.6722, 0.668, 0.0138], ["C", 0.836, 0.0052, 0.0126], ["C", 0.6715, 0.1688, 0.012], ["C", 0.8322, 0.4954, 0.0129], ["C", 0.0025, 0.832, 0.0138], ["C", 0.002, 0.334, 0.0131], ["Si", 0.1667, 0.6676, 0.0546], ["Si", 0.3343, 0.9999, 0.0544], ["Si", 0.1667, 0.1663, 0.0548], ["Si", 0.3329, 0.4991, 0.0548], ["Si", 0.5008, 0.834, 0.0547], ["Si", 0.5011, 0.3334, 0.0545], ["Si", 0.668, 0.6669, 0.0546], ["Si", 0.8338, 0.0018, 0.0541], ["Si", 0.6683, 0.1676, 0.0536], ["Si", 0.8323, 0.4986, 0.054], ["Si", 0.0004, 0.8327, 0.0546], ["Si", 0.9995, 0.3329, 0.0542], ["C", 0.1667, 0.5, 0.068], ["C", 0.3333, 0.8333, 0.068], ["C", 0.1667, 1.0, 0.068], ["C", 0.3333, 0.3333, 0.068], ["C", 0.5, 0.6667, 0.068], ["C", 0.5, 0.1667, 0.068], ["C", 0.6667, 0.5, 0.068], ["C", 0.8333, 0.8333, 0.068], ["C", 0.6667, 1.0, 0.068], ["C", 0.8333, 0.3333, 0.068], ["C", 0.0, 0.6667, 0.068], ["C", 0.0, 0.1667, 0.068], ["Si", 0.1667, 0.5, 0.109], ["Si", 0.3333, 0.8333, 0.109], ["Si", 0.1667, 1.0, 0.109], ["Si", 0.3333, 0.3333, 0.109], ["Si", 0.5, 0.6667, 0.109], ["Si", 0.5, 0.1667, 0.109], ["Si", 0.6667, 0.5, 0.109], ["Si", 0.8333, 0.8333, 0.109], ["Si", 0.6667, 1.0, 0.109], ["Si", 0.8333, 0.3333, 0.109], ["Si", 0.0, 0.6667, 0.109], ["Si", 0.0, 0.1667, 0.109], ["C", 0.1667, 0.6667, 0.1227], ["C", 0.3333, 0.0, 0.1227], ["C", 0.1667, 0.1667, 0.1227], ["C", 0.3333, 0.5, 0.1227], ["C", 0.5, 0.8333, 0.1227], ["C", 0.5, 0.3333, 0.1227], ["C", 0.6667, 0.6667, 0.1227], ["C", 0.8333, 0.0, 0.1227], ["C", 0.6667, 0.1667, 0.1227], ["C", 0.8333, 0.5, 0.1227], ["C", 0.0, 0.8333, 0.1227], ["C", 0.0, 0.3333, 0.1227], ["Si", 0.1667, 0.6667, 0.1636], ["Si", 0.3333, 0.0, 0.1636], ["Si", 0.1667, 0.1667, 0.1636], ["Si", 0.3333, 0.5, 0.1636], ["Si", 0.5, 0.8333, 0.1636], ["Si", 0.5, 0.3333, 0.1636], ["Si", 0.6667, 0.6667, 0.1636], ["Si", 0.8333, 0.0, 0.1636], ["Si", 0.6667, 0.1667, 0.1636], ["Si", 0.8333, 0.5, 0.1636], ["Si", 0.0, 0.8333, 0.1636], ["Si", 0.0, 0.3333, 0.1636], ["C", 1.0, 0.5, 0.1771], ["C", 0.1667, 0.8333, 0.1771], ["C", 0.0, 0.0, 0.1771], ["C", 0.1667, 0.3333, 0.1771], ["C", 0.3333, 0.6667, 0.1771], ["C", 0.3333, 0.1667, 0.1771], ["C", 0.5, 0.5, 0.1771], ["C", 0.6667, 0.8333, 0.1771], ["C", 0.5, 1.0, 0.1771], ["C", 0.6667, 0.3333, 0.1771], ["C", 0.8333, 0.6667, 0.1771], ["C", 0.8333, 0.1667, 0.1771], ["Si", 1.0, 0.5, 0.2181], ["Si", 0.1667, 0.8333, 0.2181], ["Si", 0.0, 0.0, 0.2181], ["Si", 0.1667, 0.3333, 0.2181], ["Si", 0.3333, 0.6667, 0.2181], ["Si", 0.3333, 0.1667, 0.2181], ["Si", 0.5, 0.5, 0.2181], ["Si", 0.6667, 0.8333, 0.2181], ["Si", 0.5, 1.0, 0.2181], ["Si", 0.6667, 0.3333, 0.2181], ["Si", 0.8333, 0.6667, 0.2181], ["Si", 0.8333, 0.1667, 0.2181], ["C", 0.1667, 0.6667, 0.2318], ["C", 0.3333, 0.0, 0.2318], ["C", 0.1667, 0.1667, 0.2318], ["C", 0.3333, 0.5, 0.2318], ["C", 0.5, 0.8333, 0.2318], ["C", 0.5, 0.3333, 0.2318], ["C", 0.6667, 0.6667, 0.2318], ["C", 0.8333, 0.0, 0.2318], ["C", 0.6667, 0.1667, 0.2318], ["C", 0.8333, 0.5, 0.2318], ["C", 0.0, 0.8333, 0.2318], ["C", 0.0, 0.3333, 0.2318], ["H", 0.1667, 0.6667, 0.2549], ["H", 0.3333, 0.0, 0.2549], ["H", 0.1667, 0.1667, 0.2549], ["H", 0.3333, 0.5, 0.2549], ["H", 0.5, 0.8333, 0.2549], ["H", 0.5, 0.3333, 0.2549], ["H", 0.6667, 0.6667, 0.2549], ["H", 0.8333, 0.0, 0.2549], ["H", 0.6667, 0.1667, 0.2549], ["H", 0.8333, 0.5, 0.2549], ["H", 0.0, 0.8333, 0.2549], ["H", 0.0, 0.3333, 0.2549], ["O", 0.7221, 0.1081, 0.8312], ["Si", 0.4178, 0.8332, 0.6514], ["N", 0.5119, 0.3649, 0.6798], ["Si", 0.3602, 0.8565, 0.8905], ["N", 0.3172, 0.3242, 0.8468], ["O", 0.0147, 0.2032, 0.8037], ["O", 0.0655, 0.9487, 0.8112], ["N", 0.131, 0.6454, 0.7763], ["O", 0.5556, 0.8817, 0.7506], ["O", 0.1529, 0.3099, 0.9649], ["N", 0.9949, 0.496, 0.6292], ["N", 0.9914, 0.8361, 0.914], ["O", 0.8044, 0.9973, 0.8805], ["O", 0.0137, 0.1348, 0.9198], ["Si", 0.9988, 0.556, 0.8018], ["O", 0.9938, 0.9842, 0.9651], ["O", 0.6143, 0.7754, 0.9127], ["Zr", 0.3621, 0.4698, 0.7664], ["N", 0.4646, 0.478, 0.629], ["Si", 0.3441, 0.4974, 0.8502], ["O", 0.3921, 0.8139, 0.8584], ["O", 0.2885, 0.6199, 0.7388], ["O", 0.0281, 0.5251, 0.8351], ["O", 0.6534, 0.5666, 0.9139], ["O", 0.9179, 0.6508, 0.8045], ["Zr", 0.1221, 0.1431, 0.828], ["Si", 0.2518, 0.5375, 0.9088], ["O", 0.9758, 0.46, 0.7318], ["N", 0.5168, 0.8657, 0.6837], ["Zr", 0.6451, 0.0198, 0.7903], ["O", 0.8746, 0.2001, 0.6282], ["O", 0.7807, 0.4046, 0.6902], ["Si", 0.9929, 0.3484, 0.6455], ["O", 0.5056, 0.5033, 0.9664], ["O", 0.3897, 0.5161, 0.9155], ["N", 0.3779, 0.129, 0.8316], ["Zr", 0.9896, 0.4275, 0.8722], ["O", 0.2873, 0.2176, 0.9155], ["N", 0.3532, 0.5856, 0.8187], ["Si", 0.9578, 0.2727, 0.7802], ["O", 0.7878, 0.2393, 0.8848], ["O", 0.5856, 0.2879, 0.7317], ["O", 0.3088, 0.8775, 0.6695], ["O", 0.2784, 0.9933, 0.7741], ["O", 0.3606, 0.192, 0.6297], ["O", 0.3652, 0.9687, 0.7249], ["Zr", 0.3621, 0.1699, 0.8783], ["Si", 0.6133, 0.3004, 0.6974], ["Si", 0.9593, 0.7915, 0.8248], ["O", 0.5219, 0.0006, 0.9633], ["N", 0.8364, 0.6965, 0.6332], ["Si", 0.0825, 0.8826, 0.8815], ["O", 0.5913, 0.4399, 0.8226], ["O", 0.791, 0.8551, 0.6799], ["O", 0.0924, 0.4047, 0.9194], ["O", 0.1145, 0.3785, 0.763], ["O", 0.3412, 0.6666, 0.9668], ["O", 0.5144, 0.9665, 0.9078], ["Si", 0.4295, 0.3062, 0.8207], ["O", 0.3292, 0.4738, 0.6778], ["Zr", 0.0106, 0.6751, 0.6502], ["N", 0.2616, 0.9442, 0.8908], ["Zr", 0.6535, 0.1819, 0.9275], ["Si", 0.8176, 0.8425, 0.6456], ["N", 0.0006, 0.3478, 0.6803], ["Zr", 0.6156, 0.6433, 0.8189], ["O", 0.0283, 0.7702, 0.8549], ["N", 0.3944, 0.8781, 0.8031], ["N", 0.996, 0.2265, 0.8602], ["O", 0.1666, 0.3733, 0.6294], ["O", 0.8209, 0.1373, 0.7651], ["N", 0.3554, 0.3465, 0.7303], ["Si", 0.3852, 0.0338, 0.8031], ["Si", 0.9839, 0.1, 0.8849], ["N", 0.8526, 0.1969, 0.9576], ["Zr", 0.3296, 0.8222, 0.759], ["Si", 0.0179, 0.2619, 0.9425], ["Si", 0.5486, 0.6158, 0.8978], ["O", 0.5947, 0.8355, 0.8165], ["N", 0.5425, 0.2516, 0.9029], ["Si", 0.4334, 0.4449, 0.7004], ["O", 0.0173, 0.5185, 0.9654], ["N", 0.092, 0.0416, 0.871], ["Si", 0.4959, 0.3446, 0.6434], ["O", 0.1725, 0.8542, 0.9628], ["O", 0.9654, 0.9819, 0.6304], ["Zr", 0.0249, 0.6605, 0.9371], ["N", 0.3491, 0.6698, 0.6325], ["O", 0.0347, 0.6259, 0.6891], ["N", 0.2859, 0.7088, 0.9136], ["N", 0.8542, 0.6638, 0.9623], ["Zr", 0.493, 0.354, 0.9373], ["O", 0.5606, 0.608, 0.7763], ["O", 0.1602, 0.8311, 0.6261], ["Zr", 0.1603, 0.0308, 0.9379], ["Si", 0.1207, 0.5283, 0.7506], ["Zr", 0.7945, 0.7713, 0.9365], ["Si", 0.3331, 0.5063, 0.644], ["Zr", 0.4898, 0.8169, 0.9417], ["O", 0.641, 0.3524, 0.6288], ["Si", 0.8031, 0.1285, 0.8612], ["O", 0.9622, 0.5498, 0.9004], ["O", 0.5503, 0.1359, 0.6849], ["O", 0.9059, 0.3872, 0.79], ["Zr", 0.3976, 0.1964, 0.7516], ["O", 0.6788, 0.837, 0.6282], ["O", 0.4957, 0.9669, 0.6282], ["Si", 0.4353, 0.9706, 0.6938], ["O", 0.81, 0.7857, 0.832], ["O", 0.2228, 0.5019, 0.8733], ["N", 0.3502, 0.29, 0.7877], ["O", 0.5491, 0.6131, 0.7105], ["Si", 0.9499, 0.451, 0.6972], ["N", 0.6402, 0.3126, 0.9596], ["O", 0.3316, 0.1658, 0.9657], ["N", 0.516, 0.6021, 0.8629], ["Si", 0.4224, 0.7682, 0.8262], ["O", 0.6727, 0.8323, 0.9654], ["O", 0.5406, 0.1388, 0.7849], ["Zr", 0.632, 0.8194, 0.7108]]}, "structure_after_r2scan": {"lattice_angstrom": [[9.228, 5.328, 0.0], [-9.228, 5.328, 0.0], [0.0, 0.0, 46.178]], "sites_fractional": [["Si", 0.9983, 0.5025, 0.5924], ["Si", 0.164, 0.836, 0.5915], ["Si", 0.9925, 0.9971, 0.5952], ["Si", 0.1639, 0.337, 0.592], ["Si", 0.3328, 0.6682, 0.5932], ["Si", 0.3353, 0.1684, 0.5943], ["Si", 0.4952, 0.4986, 0.5921], ["Si", 0.6653, 0.8339, 0.5928], ["Si", 0.4962, 0.9944, 0.5941], ["Si", 0.6626, 0.337, 0.5939], ["Si", 0.831, 0.6713, 0.5954], ["Si", 0.8367, 0.1716, 0.5936], ["C", 0.167, 0.6687, 0.5793], ["C", 0.3341, 0.0025, 0.5801], ["C", 0.1639, 0.1665, 0.5826], ["C", 0.3304, 0.5015, 0.5791], ["C", 0.4991, 0.8324, 0.5794], ["C", 0.4976, 0.3337, 0.5787], ["C", 0.6639, 0.6663, 0.58], ["C", 0.8315, 0.0027, 0.5799], ["C", 0.6647, 0.1674, 0.5822], ["C", 0.8306, 0.503, 0.5806], ["C", 0.9965, 0.8356, 0.5794], ["C", 0.9995, 0.3361, 0.5786], ["Si", 0.167, 0.6667, 0.5388], ["Si", 0.334, 0.0009, 0.5391], ["Si", 0.1658, 0.1659, 0.5397], ["Si", 0.3327, 0.5006, 0.5384], ["Si", 0.4997, 0.8329, 0.5388], ["Si", 0.4998, 0.3333, 0.5386], ["Si", 0.6667, 0.6663, 0.5391], ["Si", 0.8331, 0.0004, 0.5391], ["Si", 0.6661, 0.1665, 0.5398], ["Si", 0.8325, 0.5011, 0.5394], ["Si", 0.9986, 0.8335, 0.539], ["Si", 0.0, 0.3338, 0.5383], ["C", 0.1667, 0.5, 0.5254], ["C", 0.3333, 0.8333, 0.5254], ["C", 0.1667, 1.0, 0.5254], ["C", 0.3333, 0.3333, 0.5254], ["C", 0.5, 0.6667, 0.5254], ["C", 0.5, 0.1667, 0.5254], ["C", 0.6667, 0.5, 0.5254], ["C", 0.8333, 0.8333, 0.5254], ["C", 0.6667, 1.0, 0.5254], ["C", 0.8333, 0.3333, 0.5254], ["C", 0.0, 0.6667, 0.5254], ["C", 0.0, 0.1667, 0.5254], ["Si", 0.1667, 0.5, 0.4844], ["Si", 0.3333, 0.8333, 0.4844], ["Si", 0.1667, 1.0, 0.4844], ["Si", 0.3333, 0.3333, 0.4844], ["Si", 0.5, 0.6667, 0.4844], ["Si", 0.5, 0.1667, 0.4844], ["Si", 0.6667, 0.5, 0.4844], ["Si", 0.8333, 0.8333, 0.4844], ["Si", 0.6667, 1.0, 0.4844], ["Si", 0.8333, 0.3333, 0.4844], ["Si", 0.0, 0.6667, 0.4844], ["Si", 0.0, 0.1667, 0.4844], ["C", 0.1667, 0.6667, 0.4707], ["C", 0.3333, 0.0, 0.4707], ["C", 0.1667, 0.1667, 0.4707], ["C", 0.3333, 0.5, 0.4707], ["C", 0.5, 0.8333, 0.4707], ["C", 0.5, 0.3333, 0.4707], ["C", 0.6667, 0.6667, 0.4707], ["C", 0.8333, 0.0, 0.4707], ["C", 0.6667, 0.1667, 0.4707], ["C", 0.8333, 0.5, 0.4707], ["C", 0.0, 0.8333, 0.4707], ["C", 0.0, 0.3333, 0.4707], ["Si", 0.1667, 0.6667, 0.4299], ["Si", 0.3333, 0.0, 0.4299], ["Si", 0.1667, 0.1667, 0.4299], ["Si", 0.3333, 0.5, 0.4299], ["Si", 0.5, 0.8333, 0.4299], ["Si", 0.5, 0.3333, 0.4299], ["Si", 0.6667, 0.6667, 0.4299], ["Si", 0.8333, 0.0, 0.4299], ["Si", 0.6667, 0.1667, 0.4299], ["Si", 0.8333, 0.5, 0.4299], ["Si", 0.0, 0.8333, 0.4299], ["Si", 0.0, 0.3333, 0.4299], ["C", 1.0, 0.5, 0.4164], ["C", 0.1667, 0.8333, 0.4164], ["C", 0.0, 0.0, 0.4164], ["C", 0.1667, 0.3333, 0.4164], ["C", 0.3333, 0.6667, 0.4164], ["C", 0.3333, 0.1667, 0.4164], ["C", 0.5, 0.5, 0.4164], ["C", 0.6667, 0.8333, 0.4164], ["C", 0.5, 1.0, 0.4164], ["C", 0.6667, 0.3333, 0.4164], ["C", 0.8333, 0.6667, 0.4164], ["C", 0.8333, 0.1667, 0.4164], ["Si", 1.0, 0.5, 0.3753], ["Si", 0.1667, 0.8333, 0.3753], ["Si", 0.0, 0.0, 0.3753], ["Si", 0.1667, 0.3333, 0.3753], ["Si", 0.3333, 0.6667, 0.3753], ["Si", 0.3333, 0.1667, 0.3753], ["Si", 0.5, 0.5, 0.3753], ["Si", 0.6667, 0.8333, 0.3753], ["Si", 0.5, 1.0, 0.3753], ["Si", 0.6667, 0.3333, 0.3753], ["Si", 0.8333, 0.6667, 0.3753], ["Si", 0.8333, 0.1667, 0.3753], ["C", 0.1667, 0.6667, 0.3617], ["C", 0.3333, 0.0, 0.3617], ["C", 0.1667, 0.1667, 0.3617], ["C", 0.3333, 0.5, 0.3617], ["C", 0.5, 0.8333, 0.3617], ["C", 0.5, 0.3333, 0.3617], ["C", 0.6667, 0.6667, 0.3617], ["C", 0.8333, 0.0, 0.3617], ["C", 0.6667, 0.1667, 0.3617], ["C", 0.8333, 0.5, 0.3617], ["C", 0.0, 0.8333, 0.3617], ["C", 0.0, 0.3333, 0.3617], ["H", 0.1667, 0.6667, 0.3385], ["H", 0.3333, 0.0, 0.3385], ["H", 0.1667, 0.1667, 0.3385], ["H", 0.3333, 0.5, 0.3385], ["H", 0.5, 0.8333, 0.3385], ["H", 0.5, 0.3333, 0.3385], ["H", 0.6667, 0.6667, 0.3385], ["H", 0.8333, 0.0, 0.3385], ["H", 0.6667, 0.1667, 0.3385], ["H", 0.8333, 0.5, 0.3385], ["H", 0.0, 0.8333, 0.3385], ["H", 0.0, 0.3333, 0.3385], ["Si", 0.0024, 0.4999, 0.0009], ["Si", 0.1696, 0.8354, 0.9997], ["Si", 0.9984, 0.9948, 0.0014], ["Si", 0.1652, 0.3279, 0.0009], ["Si", 0.3332, 0.6625, 0.0018], ["Si", 0.3351, 0.1659, 0.0016], ["Si", 0.502, 0.4993, 0.0009], ["Si", 0.6704, 0.8318, 0.0013], ["Si", 0.5059, 0.0001, 0.9997], ["Si", 0.6631, 0.328, 0.9973], ["Si", 0.8361, 0.6607, 0.9997], ["Si", 0.837, 0.1715, 0.9962], ["C", 0.1685, 0.6685, 0.0138], ["C", 0.3377, 0.9992, 0.0131], ["C", 0.1663, 0.1626, 0.0142], ["C", 0.3323, 0.4953, 0.0139], ["C", 0.5024, 0.8321, 0.0138], ["C", 0.5012, 0.3319, 0.0139], ["C", 0.6705, 0.6657, 0.0139], ["C", 0.8348, 0.0026, 0.0127], ["C", 0.6702, 0.1664, 0.0122], ["C", 0.8317, 0.4936, 0.0131], ["C", 0.0014, 0.8302, 0.014], ["C", 0.0012, 0.3324, 0.0133], ["Si", 0.1667, 0.6674, 0.0546], ["Si", 0.3342, 0.9996, 0.0544], ["Si", 0.1665, 0.166, 0.0549], ["Si", 0.3327, 0.4986, 0.0547], ["Si", 0.5006, 0.8336, 0.0546], ["Si", 0.5007, 0.3331, 0.0545], ["Si", 0.6677, 0.6664, 0.0546], ["Si", 0.8335, 0.0013, 0.0541], ["Si", 0.668, 0.1671, 0.0537], ["Si", 0.8321, 0.4981, 0.054], ["Si", 0.0001, 0.8323, 0.0546], ["Si", 0.9994, 0.3326, 0.0542], ["C", 0.1667, 0.5, 0.068], ["C", 0.3333, 0.8333, 0.068], ["C", 0.1667, 1.0, 0.068], ["C", 0.3333, 0.3333, 0.068], ["C", 0.5, 0.6667, 0.068], ["C", 0.5, 0.1667, 0.068], ["C", 0.6667, 0.5, 0.068], ["C", 0.8333, 0.8333, 0.068], ["C", 0.6667, 1.0, 0.068], ["C", 0.8333, 0.3333, 0.068], ["C", 0.0, 0.6667, 0.068], ["C", 0.0, 0.1667, 0.068], ["Si", 0.1667, 0.5, 0.109], ["Si", 0.3333, 0.8333, 0.109], ["Si", 0.1667, 1.0, 0.109], ["Si", 0.3333, 0.3333, 0.109], ["Si", 0.5, 0.6667, 0.109], ["Si", 0.5, 0.1667, 0.109], ["Si", 0.6667, 0.5, 0.109], ["Si", 0.8333, 0.8333, 0.109], ["Si", 0.6667, 1.0, 0.109], ["Si", 0.8333, 0.3333, 0.109], ["Si", 0.0, 0.6667, 0.109], ["Si", 0.0, 0.1667, 0.109], ["C", 0.1667, 0.6667, 0.1227], ["C", 0.3333, 0.0, 0.1227], ["C", 0.1667, 0.1667, 0.1227], ["C", 0.3333, 0.5, 0.1227], ["C", 0.5, 0.8333, 0.1227], ["C", 0.5, 0.3333, 0.1227], ["C", 0.6667, 0.6667, 0.1227], ["C", 0.8333, 0.0, 0.1227], ["C", 0.6667, 0.1667, 0.1227], ["C", 0.8333, 0.5, 0.1227], ["C", 0.0, 0.8333, 0.1227], ["C", 0.0, 0.3333, 0.1227], ["Si", 0.1667, 0.6667, 0.1636], ["Si", 0.3333, 0.0, 0.1636], ["Si", 0.1667, 0.1667, 0.1636], ["Si", 0.3333, 0.5, 0.1636], ["Si", 0.5, 0.8333, 0.1636], ["Si", 0.5, 0.3333, 0.1636], ["Si", 0.6667, 0.6667, 0.1636], ["Si", 0.8333, 0.0, 0.1636], ["Si", 0.6667, 0.1667, 0.1636], ["Si", 0.8333, 0.5, 0.1636], ["Si", 0.0, 0.8333, 0.1636], ["Si", 0.0, 0.3333, 0.1636], ["C", 1.0, 0.5, 0.1771], ["C", 0.1667, 0.8333, 0.1771], ["C", 0.0, 0.0, 0.1771], ["C", 0.1667, 0.3333, 0.1771], ["C", 0.3333, 0.6667, 0.1771], ["C", 0.3333, 0.1667, 0.1771], ["C", 0.5, 0.5, 0.1771], ["C", 0.6667, 0.8333, 0.1771], ["C", 0.5, 1.0, 0.1771], ["C", 0.6667, 0.3333, 0.1771], ["C", 0.8333, 0.6667, 0.1771], ["C", 0.8333, 0.1667, 0.1771], ["Si", 1.0, 0.5, 0.2181], ["Si", 0.1667, 0.8333, 0.2181], ["Si", 0.0, 0.0, 0.2181], ["Si", 0.1667, 0.3333, 0.2181], ["Si", 0.3333, 0.6667, 0.2181], ["Si", 0.3333, 0.1667, 0.2181], ["Si", 0.5, 0.5, 0.2181], ["Si", 0.6667, 0.8333, 0.2181], ["Si", 0.5, 1.0, 0.2181], ["Si", 0.6667, 0.3333, 0.2181], ["Si", 0.8333, 0.6667, 0.2181], ["Si", 0.8333, 0.1667, 0.2181], ["C", 0.1667, 0.6667, 0.2318], ["C", 0.3333, 0.0, 0.2318], ["C", 0.1667, 0.1667, 0.2318], ["C", 0.3333, 0.5, 0.2318], ["C", 0.5, 0.8333, 0.2318], ["C", 0.5, 0.3333, 0.2318], ["C", 0.6667, 0.6667, 0.2318], ["C", 0.8333, 0.0, 0.2318], ["C", 0.6667, 0.1667, 0.2318], ["C", 0.8333, 0.5, 0.2318], ["C", 0.0, 0.8333, 0.2318], ["C", 0.0, 0.3333, 0.2318], ["H", 0.1667, 0.6667, 0.2549], ["H", 0.3333, 0.0, 0.2549], ["H", 0.1667, 0.1667, 0.2549], ["H", 0.3333, 0.5, 0.2549], ["H", 0.5, 0.8333, 0.2549], ["H", 0.5, 0.3333, 0.2549], ["H", 0.6667, 0.6667, 0.2549], ["H", 0.8333, 0.0, 0.2549], ["H", 0.6667, 0.1667, 0.2549], ["H", 0.8333, 0.5, 0.2549], ["H", 0.0, 0.8333, 0.2549], ["H", 0.0, 0.3333, 0.2549], ["O", 0.7117, 0.0937, 0.8322], ["Si", 0.4097, 0.8198, 0.651], ["N", 0.5076, 0.3566, 0.6801], ["Si", 0.3547, 0.8446, 0.8905], ["N", 0.3081, 0.3101, 0.8467], ["O", 0.9986, 0.1773, 0.8036], ["O", 0.0582, 0.9308, 0.8125], ["N", 0.119, 0.625, 0.7765], ["O", 0.5415, 0.8656, 0.7508], ["O", 0.1485, 0.3035, 0.9652], ["N", 0.9967, 0.4972, 0.6295], ["N", 0.9877, 0.8281, 0.9148], ["O", 0.7979, 0.9866, 0.8815], ["O", 0.0096, 0.127, 0.9201], ["Si", 0.9896, 0.539, 0.8023], ["O", 0.9946, 0.9838, 0.9656], ["O", 0.606, 0.7622, 0.9127], ["Zr", 0.3554, 0.461, 0.7658], ["N", 0.4625, 0.4714, 0.6291], ["Si", 0.3356, 0.483, 0.85], ["O", 0.3884, 0.8011, 0.8587], ["O", 0.2769, 0.5994, 0.7396], ["O", 0.0264, 0.515, 0.8355], ["O", 0.6487, 0.5559, 0.9135], ["O", 0.9071, 0.6325, 0.8056], ["Zr", 0.1131, 0.1273, 0.8284], ["Si", 0.2467, 0.5268, 0.9087], ["O", 0.9632, 0.4404, 0.7319], ["N", 0.5061, 0.8546, 0.6839], ["Zr", 0.6342, 0.0059, 0.7911], ["O", 0.8728, 0.1994, 0.6284], ["O", 0.7597, 0.3543, 0.6913], ["Si", 0.9925, 0.3474, 0.6453], ["O", 0.5065, 0.4995, 0.9661], ["O", 0.3834, 0.5034, 0.9154], ["N", 0.3649, 0.1149, 0.8314], ["Zr", 0.9832, 0.4175, 0.8727], ["O", 0.284, 0.2089, 0.9151], ["N", 0.3456, 0.5714, 0.8186], ["Si", 0.9458, 0.2537, 0.7809], ["O", 0.7829, 0.2294, 0.8853], ["O", 0.5647, 0.263, 0.7322], ["O", 0.2845, 0.8399, 0.6699], ["O", 0.2664, 0.9775, 0.7747], ["O", 0.3597, 0.1859, 0.6298], ["O", 0.336, 0.9356, 0.7249], ["Zr", 0.3578, 0.1574, 0.8786], ["Si", 0.5914, 0.2739, 0.6978], ["Si", 0.9494, 0.7738, 0.8257], ["O", 0.5202, 0.9953, 0.9634], ["N", 0.8371, 0.6928, 0.6333], ["Si", 0.0759, 0.8701, 0.8819], ["O", 0.5801, 0.4247, 0.8227], ["O", 0.7835, 0.8447, 0.6798], ["O", 0.0876, 0.3947, 0.9195], ["O", 0.1017, 0.3592, 0.7637], ["O", 0.3388, 0.6619, 0.9669], ["O", 0.5071, 0.955, 0.9081], ["Si", 0.4185, 0.2913, 0.8203], ["O", 0.3249, 0.4649, 0.6776], ["Zr", 0.0121, 0.6745, 0.6509], ["N", 0.2558, 0.9316, 0.8905], ["Zr", 0.6508, 0.1736, 0.9289], ["Si", 0.8147, 0.8365, 0.6454], ["N", 0.0072, 0.3503, 0.6799], ["Zr", 0.6077, 0.6285, 0.819], ["O", 0.0164, 0.7533, 0.8561], ["N", 0.3814, 0.8611, 0.8037], ["N", 0.9892, 0.2139, 0.8603], ["O", 0.1644, 0.368, 0.6293], ["O", 0.8075, 0.121, 0.7655], ["N", 0.3445, 0.3345, 0.7301], ["Si", 0.3728, 0.017, 0.8034], ["Si", 0.9776, 0.089, 0.8853], ["N", 0.8495, 0.192, 0.958], ["Zr", 0.3172, 0.803, 0.7596], ["Si", 0.0139, 0.2542, 0.9427], ["Si", 0.5418, 0.6034, 0.8976], ["O", 0.5858, 0.8209, 0.8165], ["N", 0.5365, 0.2381, 0.9039], ["Si", 0.427, 0.4352, 0.7003], ["O", 0.0153, 0.5141, 0.9658], ["N", 0.0845, 0.0287, 0.8716], ["Si", 0.494, 0.3385, 0.6433], ["O", 0.1704, 0.849, 0.9631], ["O", 0.9615, 0.9778, 0.6306], ["Zr", 0.021, 0.655, 0.9378], ["N", 0.3467, 0.6603, 0.6321], ["O", 0.9949, 0.6056, 0.6902], ["N", 0.2823, 0.6983, 0.9137], ["N", 0.8501, 0.6591, 0.9626], ["Zr", 0.4888, 0.3462, 0.9374], ["O", 0.5531, 0.595, 0.7763], ["O", 0.1585, 0.8309, 0.626], ["Zr", 0.1561, 0.0248, 0.9384], ["Si", 0.1072, 0.5076, 0.7508], ["Zr", 0.7876, 0.7611, 0.9361], ["Si", 0.3307, 0.4983, 0.6438], ["Zr", 0.4864, 0.8096, 0.9417], ["O", 0.6403, 0.3484, 0.6291], ["Si", 0.7966, 0.1172, 0.8618], ["O", 0.9609, 0.5408, 0.9013], ["O", 0.508, 0.1092, 0.6848], ["O", 0.8955, 0.3682, 0.7916], ["Zr", 0.3774, 0.1789, 0.7516], ["O", 0.6761, 0.832, 0.6282], ["O", 0.4832, 0.9574, 0.6289], ["Si", 0.4086, 0.9421, 0.6941], ["O", 0.8007, 0.7701, 0.8327], ["O", 0.2161, 0.4894, 0.8734], ["N", 0.3398, 0.2778, 0.7873], ["O", 0.5409, 0.6033, 0.7112], ["Si", 0.9335, 0.4324, 0.6973], ["N", 0.6364, 0.3064, 0.96], ["O", 0.3272, 0.1625, 0.9658], ["N", 0.5073, 0.5882, 0.8628], ["Si", 0.4138, 0.7533, 0.8263], ["O", 0.671, 0.828, 0.9652], ["O", 0.5294, 0.1222, 0.7859], ["Zr", 0.6257, 0.8108, 0.7107]]}, "definitions": "The barrier for holes is the channel's valence edge less the insulator's, and that for electrons is the insulator's conduction edge less the channel's. By our own rule, the glass's valence edge passes over one filled level for every 20 anions, which in oxides usually puts it 0.2 to 0.7 eV under the highest, and with nitrogen can put it further. Its conduction edge passes over up to as many empty levels that are spread over fewer than ten atoms.", "notes_on_the_results": {"known_limit": "Against 12 measured cases on GaN and SiC, ten of this method's conduction edges were within about 0.8 eV, as often high as low. MgO's was about 3 eV too low, and that of an oxide of Al and Ti 1.5 eV too high. So a change in the barrier for electrons between insulators was no better than predicting none. "}, "run_times": ["r²SCAN and HSE06 on the channel's crystal (8 atoms): 8 s on 16 vCPUs (Intel Xeon).", "melt, quench and vibrations of the glass with PET-MAD, 6 runs (115 atoms): 2,678 to 3,221 s each on 4 vCPUs (AMD EPYC).", "r²SCAN relaxation of the glass in the DFT code, 6 runs (115 atoms): 115 to 345 s each on 16 vCPUs (AMD EPYC).", "levels of the glass in the DFT code, once with HSE06 and twice with dielectric-dependent PBE0, 6 runs (115 atoms): 220 to 554 s each on 16 vCPUs (AMD EPYC, Intel Xeon).", "melt and quench of the insulator on the channel with PET-MAD, 10 runs (288 atoms): 676 to 1,697 s each on 16 vCPUs (AMD EPYC, Intel Xeon).", "r²SCAN relaxation of the stack in the DFT code, 10 runs (384 atoms): 185 to 578 s each on 16 vCPUs (AMD EPYC, Intel Xeon)."]}